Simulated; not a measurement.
{"formula": "Co2VGe", "space_group": "Fm-3m", "property": "plasma frequency and Fermi velocity", "method": {"name": "r²SCAN", "program": "The DFT code and BoltzTraP2 26.3.1", "known_error": "In our tests on 28 metals, its plasma frequencies missed the measured ones by 13% in the median and were mostly too high, most of all in the magnets Fe and FeSn, at 1.7 and 2.6 times the measured."}, "notes": ["BoltzTraP2 interpolated the bands from 145 irreducible k-points. The sums over the Fermi surface are at 300 K, without spin–orbit coupling. The plasma frequency is Drude's, unscreened. All electrons are taken to have one mean free path λ, which isn't calculated. Correlations that make electrons heavier are left out.", "These are the figures of the magnetic order that is given, and can change much with that order.", "The remaining notes are on the crystal's structure and ground state.", "r²SCAN puts the magnetic metals Cr, Fe and Co too low in energy beside many of their compounds, so one that has been made can seem unstable, most of all where that element is among its competing phases.", "r²SCAN can give a metal moments that are too large, or that the real one lacks, and can choose the wrong order."], "structure": {"cell": {"a": 5.724}, "sites": [["Co", "8c", 0.25, 0.25, 0.25], ["V", "4a", 0, 0, 0], ["Ge", "4b", 0.5, 0.5, 0.5]], "relaxed_in": "r²SCAN", "starting_structure": "a calculated one from the Materials Project"}, "values": {"plasma_frequency_eV": 3.22, "rms_fermi_velocity_1e5_m_per_s": 2.53, "resistivity_times_mean_free_path_1e-16_ohm_m2": 12.8, "spin_polarisation_of_current_percent": 100}, "ground_state": {"method": "r²SCAN", "program": "dft", "energy_above_hull_meV_per_atom": 37, "magnetic_order": "ferromagnetic"}, "notes_on_the_results": {"notes": ["The mean plasma frequency is 3.22 eV for the majority spin and 0.00 eV for the minority spin, which add in squares. In these sums the two spins have 0.73 and 0.00 states per eV and atom. With one relaxation time, the current's spin polarisation is 100%, in favour of the majority spin."]}, "run_times": {"this_property": ["r²SCAN single point with band energies, 3 runs (4 atoms, 17×17×17 k-mesh, spin-polarised): from 18 s (bands at 72 k-points) to 24 s (bands at 320 k-points) on 4 vCPUs (AMD EPYC), summing to 61 s.", "BoltzTraP2, band interpolation and Boltzmann transport, 2 runs (4 atoms, 6 bands): 4 s (72 irreducible k-points) and 5 s (145 irreducible k-points) on 4 vCPUs (AMD EPYC).", "Together these used 4.7 vCPU-minutes."]}}